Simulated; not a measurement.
{"material": "La3InN", "space_group": "Pm-3m (221)", "method": "Plane-wave PAW DFT in our DFT code, on a perfect, fully ordered crystal, which may really be disordered, or stable only at another pressure or temperature. The main method, r²SCAN, relaxed it at 0 K within its space group, and searched its primitive cell for a lower electronic or magnetic state. Its Fermi surface is in r²SCAN, PBEsol, LAK (the meta-GGA of Lebeda, Aschebrock and Kümmel), HSE06 and r²SCAN with spin–orbit coupling, all from that structure and any moments, with no further search. Spin–orbit coupling is left out unless it's named. The interpolated bands were cut into sheets at a row of energies, for a thermal mean at 295 K, and Chambers's formula was summed over the electrons' semiclassical orbits on them, without magnetic breakdown. Except in any section on phonons, the scattering isn't calculated. Every state is assumed to have either the same mean free path λ or the same relaxation time, whose size then cancels from the weak-field Hall coefficient.", "definitions": "The Hall tensor R is that of E = (R B) × J, and is negative for electrons. Its mean is a third of its trace. The Hall density is 1/|eR|, from that mean, and counts the carriers only for a single round pocket. ρλ is the resistivity times an equal path, and its mean is that of the mean conductivity. The Hall mobility is the size of the mean R over the mean resistivity, so in an anisotropic metal it mixes directions. It's left out where the anisotropy is extreme, or puts it above the mobility for every choice of axes. The ballistic conductance is per area of the named plane. x lies along a, y in the plane of a and b, and z at right angles to both.", "tests": "Our tests, as shares of a Hall tensor's largest component (or of 0.5e-10 m³/C, if that is more), for assumed scattering: in the main method, finer meshes and sheets moved about 4,000 metals' tensors at 0 K by a median 0.3%, about one in 100 by over 10%, and the worst by 56%. Our own sum over the triangles stands in for the orbits where the usual sheets failed, where ρλ differs over tenfold between directions, or where the tensors at 0 and 295 K lie very far apart. In PBEsol, VASP with BoltzTraP2 repeated 131 cells of up to 8 atoms within a median 2.5% for equal paths and 5% for equal times, though a tenth were over about 20% off, and the worst 73%. The finer settings moved the mean transverse magnetoresistance at 100 T nm by a median 0.3% of itself and up to 20%, where it's over 0.001%. HSE06's k-mesh is twice as coarse as the others', and neither it nor the phonons' meshes were tested.", "lab_check": "Our Hall coefficients missed their lab check, which was fixed beforehand for equal paths. In 15 nonmagnetic compounds at room temperature, two of them silicides and none an aluminide, the main method's differed from the measured ones by a median 59%, with one sign wrong, and 5 of 14 elements' signs were wrong too. For equal times the compounds' differed by 57%, with no sign wrong. With the phonons' own scattering they differed by 39%, with no sign wrong, in the 14 that gave a value. Most of the measurements are of films or were read off figures, and three doubtful ones were left out. Other studies of three of our worst misses, which we looked for only afterwards, differ from those used by up to tenfold and lie nearer to ours, so these figures may overstate our errors up to twofold.", "series": ["Crystals in Pm-3m with 1 In, 1 N and 3 X in the primitive cell: Hall coefficients"], "doubts": ["Dispersion may matter to its structure, and was left out, so any weakly bound layers or chains may lie too far apart.", "Some of these results are doubtful; see the notes after them."], "with_the_phonons'_scattering": "Its phonons weren't calculated, so its stability is unchecked too.", "Hall_coefficient_at_295_K_for_assumed_scattering_1e-10_m3_C": {"r²SCAN": {"equal_mean_free_paths": -2.69, "equal_relaxation_times": -3.62}, "PBEsol": {"equal_mean_free_paths": -0.134, "equal_relaxation_times": -0.029}, "LAK": {"equal_mean_free_paths": -4.92, "equal_relaxation_times": -5.27}, "HSE06": {"equal_mean_free_paths": -5.5, "equal_relaxation_times": -5.42}, "r²SCAN with spin–orbit coupling": {"equal_mean_free_paths": -2.87, "equal_relaxation_times": -3.85}}, "its_mean_for_equal_paths": {"sign": "All 5 methods with a value have it negative, though they share that assumption.", "range_across_methods_1e-10_m3_C": 5.37, "as_percent_of_their_mean_size": 170.0}, "from_that_mean": {"r²SCAN": {"sign": "as of electrons", "Hall_density_1e22_per_cm3": 2.32, "Hall_density_per_atom": 0.631, "Hall_mobility_for_each_nm_of_path_cm2_V_s": 1.09}, "PBEsol": {"sign": "as of electrons", "Hall_density_1e22_per_cm3": 46.5, "Hall_density_per_atom": 12.6, "Hall_mobility_for_each_nm_of_path_cm2_V_s": 0.0637}, "LAK": {"sign": "as of electrons", "Hall_density_1e22_per_cm3": 1.27, "Hall_density_per_atom": 0.345, "Hall_mobility_for_each_nm_of_path_cm2_V_s": 1.91}, "HSE06": {"sign": "as of electrons", "Hall_density_1e22_per_cm3": 1.14, "Hall_density_per_atom": 0.309, "Hall_mobility_for_each_nm_of_path_cm2_V_s": 2.08}, "r²SCAN with spin–orbit coupling": {"sign": "as of electrons", "Hall_density_1e22_per_cm3": 2.18, "Hall_density_per_atom": 0.592, "Hall_mobility_for_each_nm_of_path_cm2_V_s": 1.15}}, "by_band_in_r²SCAN_for_equal_paths": {"about": "The bands near the Fermi level, upwards in energy, but for those with next to no part. Two that a screw axis sticks together on a face of the zone count as one.", "bands": [{"percent_of_the_conductivity": 0.6, "part_of_the_mean_Hall_coefficient_1e-10_m3_C": 0.392}, {"percent_of_the_conductivity": 1.0, "part_of_the_mean_Hall_coefficient_1e-10_m3_C": 0.614}, {"percent_of_the_conductivity": 4.3, "part_of_the_mean_Hall_coefficient_1e-10_m3_C": 1.28}, {"percent_of_the_conductivity": 55.1, "part_of_the_mean_Hall_coefficient_1e-10_m3_C": -1.55}, {"percent_of_the_conductivity": 39.0, "part_of_the_mean_Hall_coefficient_1e-10_m3_C": -3.43}]}, "magnetoresistance": {"about": "The rise of the resistivity in a field, in % and to no finer than 0.001, for equal paths. It depends only on the field times the path. A mean is over fields and currents along x, y and z. These values have no lab check.", "transverse_mean": {"r²SCAN": {"100 T nm": 1.3, "1000 T nm": 23.0}, "PBEsol": {"100 T nm": 1.3, "1000 T nm": 29.0}, "LAK": {"100 T nm": 1.1, "1000 T nm": 19.0}, "HSE06": {"100 T nm": 0.73, "1000 T nm": 16.0}, "r²SCAN with spin–orbit coupling": {"100 T nm": 1.2, "1000 T nm": 22.0}}, "longitudinal_mean": {"r²SCAN": {"100 T nm": 0.4, "1000 T nm": 3.6}, "PBEsol": {"100 T nm": 0.46, "1000 T nm": 6.0}, "LAK": {"100 T nm": 0.27, "1000 T nm": 2.8}, "HSE06": {"100 T nm": 0.16, "1000 T nm": 2.1}, "r²SCAN with spin–orbit coupling": {"100 T nm": 0.34, "1000 T nm": 3.3}}}, "Fermi_surface": {"r²SCAN": {"rho_lambda_1e-16_ohm_m2": 24.7, "mean_speed_1e5_m_s": 4.81, "ballistic_conductance_1e15_S_m2": {"(001)": 0.285, "(110)": 0.304, "(111)": 0.314}}, "PBEsol": {"rho_lambda_1e-16_ohm_m2": 21.1, "mean_speed_1e5_m_s": 4.75, "ballistic_conductance_1e15_S_m2": {"(001)": 0.333, "(110)": 0.356, "(111)": 0.368}}, "LAK": {"rho_lambda_1e-16_ohm_m2": 25.8, "mean_speed_1e5_m_s": 4.85, "ballistic_conductance_1e15_S_m2": {"(001)": 0.274, "(110)": 0.29, "(111)": 0.3}}, "HSE06": {"rho_lambda_1e-16_ohm_m2": 26.4, "mean_speed_1e5_m_s": 5.67, "ballistic_conductance_1e15_S_m2": {"(001)": 0.269, "(110)": 0.283, "(111)": 0.291}}, "r²SCAN with spin–orbit coupling": {"rho_lambda_1e-16_ohm_m2": 24.9, "mean_speed_1e5_m_s": 4.79, "ballistic_conductance_1e15_S_m2": {"(001)": 0.283, "(110)": 0.301, "(111)": 0.311}}}, "at_0_K": {"Hall_coefficient_1e-10_m3_C": {"r²SCAN": {"equal_mean_free_paths": -2.62, "equal_relaxation_times": -3.69}}, "largest_change_of_a_component_with_finer_meshes_and_sheets_in_r²SCAN": {"equal_mean_free_paths": {"1e-10_m3_C": 0.001, "percent_of_the_largest_component": 0.0}, "equal_relaxation_times": {"1e-10_m3_C": 0.004, "percent_of_the_largest_component": 0.1}}}, "copper_calculated_likewise": {"Hall_coefficient_at_295_K_1e-10_m3_C": {"with_the_phonons'_scattering": {"r²SCAN": -0.399, "PBEsol": -0.389, "RPBE": -0.477}, "equal_mean_free_paths": {"r²SCAN": -0.357, "PBEsol": -0.358, "LAK": -0.35, "HSE06": -0.375}, "equal_relaxation_times": {"r²SCAN": -0.452, "PBEsol": -0.453, "LAK": -0.444, "HSE06": -0.472}}, "transverse_magnetoresistance_at_100_T_nm_percent": {"r²SCAN": 0.027, "PBEsol": 0.027, "LAK": 0.027, "HSE06": 0.028}}, "structure_in_r²SCAN": {"conventional_cell": {"lengths_A": [5.1414, 5.1414, 5.1414], "angles_deg": [90.0, 90.0, 90.0]}, "primitive_vectors_A": [[5.1414, 0.0, 0.0], [0.0, 5.1414, 0.0], [0.0, 0.0, 5.1414]], "fractional_sites": [["La", 0.0, 0.5, 0.5], ["La", 0.5, 0.0, 0.5], ["La", 0.5, 0.5, 0.0], ["In", 0.0, 0.0, 0.0], ["N", 0.5, 0.5, 0.5]]}, "notes_on_the_results": {"doubts": ["In HSE06 the program warned of a possible lower state, with a gap or unpaired spins, though true metals can get that warning too. None was searched for."]}, "run_times": ["r²SCAN relaxation of the crystal, with a search for lower electronic states, in our DFT code (5 atoms): 29 s on 32 vCPUs (AMD EPYC).", "r²SCAN Fermi sheets at 295 K, with their orbits in a magnetic field, in our DFT code (5 atoms): 182 s on 16 vCPUs (AMD EPYC).", "r²SCAN Fermi sheets at 0 K, with their orbits in a magnetic field, in our DFT code, 2 runs (5 atoms): 9 to 24 s each on 16 vCPUs (AMD EPYC, Intel Xeon).", "PBEsol Fermi sheets at 295 K, with their orbits in a magnetic field, in our DFT code (5 atoms): 73 s on 16 vCPUs (AMD EPYC).", "LAK Fermi sheets at 295 K, with their orbits in a magnetic field, in our DFT code (5 atoms): 91 s on 16 vCPUs (AMD EPYC).", "HSE06 Fermi sheets at 295 K, with their orbits in a magnetic field, in our DFT code (5 atoms): 77 s on 16 vCPUs (AMD EPYC).", "r²SCAN with spin–orbit coupling Fermi sheets at 295 K, with their orbits in a magnetic field, in our DFT code (5 atoms): 118 s on 16 vCPUs (Intel Xeon)."]}